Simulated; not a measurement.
{"formula": "TlPt3O4", "space_group": "Fm-3m", "property": "refractive index and optical absorption", "method": {"name": "r²SCAN by independent particles, moved to HSE06's gap, without excitons, local fields, phonons or spin–orbit coupling", "program": "dft", "known_error": "In our test on PbTe, whose gap spin–orbit coupling nearly closes, this method falsely made it a solar cell of 28% efficiency."}, "notes": ["If p, d or f levels of Tl and Pt form a band edge, spin–orbit coupling mixes them, which can brighten a weak or forbidden transition, though not one that parity forbids.", "The onsets share the error of HSE06's gap. We have no test on such crystals, and in our tests on nine compounds of Pd, Pt or Ir without moments, none an oxide, fluoride or chloride, HSE06 missed the measured gap by 0.3 eV on average, either way.", "Coordinates of k are in the reciprocal axes of the conventional cell.", "The remaining notes are on the crystal's structure and ground state.", "In our tests on compounds of Rh, Ir, Pd, Pt or Au with oxygen or a halogen, the gap in r²SCAN was typically 30 to 50% narrower than HSE06's, which may itself be too wide.", "With spin–orbit coupling a gap in r²SCAN is usually too narrow, so it needn't be nearer the real one than the gap without."], "caution": "Some of these results are doubtful; see the notes after them.", "values": {"refractive_index_at_long_wavelengths": 3.08, "electronic_permittivity": 9.47, "refractive_index_at_589_nm": 3.59, "abbe_number": null, "onset_of_direct_absorption_at_1_per_μm_eV": 2.39, "onset_above_band_gap_eV": 0.0, "onset_of_direct_absorption_at_10_per_μm_eV": 2.64, "direct_absorption_at_589_nm_per_μm": 0, "efficiency_of_an_ideal_solar_cell_0.5_μm_thick_by_direct_absorption_percent": 14.3}, "structure": {"cell": {"a": 9.686}, "sites": [["Tl", "4a", 0, 0, 0], ["Tl", "4b", 0.5, 0.5, 0.5], ["Pt", "24d", 0, 0.25, 0.25], ["O", "32f", 0.1426, 0.1426, 0.1426]], "relaxed_in": "r²SCAN", "starting_structure": "a calculated one from the Materials Project"}, "ground_state": {"method": "r²SCAN", "program": "dft", "energy_above_hull_meV_per_atom": 0, "magnetic_order": "none"}, "notes_on_the_results": {"notes": ["Spin–orbit coupling takes much of HSE06's gap, so this spectrum, which lacks it, may be far from the real one.", "Every transition is moved up by 0.58 eV, which makes the least direct gap 2.39 eV, as in HSE06. That is also its band gap.", "The transition across r²SCAN's least direct gap, at a point near k = (0.12, 0.11, 0.03), is weak: its Kane energy 2|p|²/m is 0.11 eV, as a mean over polarisations. The first transition at that point whose mean Kane energy is 1 eV or more lies 0.13 eV higher.", "Up to 9 eV, the mean ε₂, smoothed by 0.1 eV, has peaks of 21 at 3.1 eV, 12 at 4.3 eV and 5.1 at 7.9 eV.", "The index rises by 0.7756 from 656 to 486 nm, for an Abbe number of 3.3, which doesn't count, since the crystal absorbs at or near those wavelengths.", "Sunlight (AM1.5G) offers 7.6 mA/cm² above the band gap of 2.39 eV, of which a film 500 nm thick on a mirror, with no reflection at its front, absorbs 7.4. With only the radiative loss of a perfect absorber with that gap, a film's efficiency would be 14.3%.", "Spin–orbit coupling, which is left out, narrows the least direct gap by 0.99 eV, and may move the onsets by as much. The absorption at 589 nm could then be much stronger. A solar cell's efficiency could be far from this one."]}, "run_times": {"this_property": ["HSE06 single point with band energies (16 atoms, 4×4×4 k-mesh, bands at 2 k-points): 14 s on 16 vCPUs (AMD EPYC).", "r²SCAN single point with independent-particle optics (16 atoms, 4×4×4 k-mesh, 170 bands, k·p interpolation between the k-points): 34 s on 4 vCPUs (AMD EPYC).", "r²SCAN single point with independent-particle optics (16 atoms, 4×4×4 k-mesh, 1 k-point for the optics, 54 empty bands): 13 s on 4 vCPUs (Intel Xeon).", "Together these used 6.9 vCPU-minutes."]}}